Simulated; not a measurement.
{"formula": "K3Zn2F7", "space_group": "I4/mmm", "property": "point defect", "of": {"defect": "Zn on K's site", "site": ["K", "4e", 0, 0, 0.1844]}, "method": {"name": "r²SCAN supercell at one k-point, searched from several starting structures in PBEsol, corrected for its size, and set against HSE06's band edges", "program": "VASP 6.6.1, with our DFT code for the band edges and the permittivity, and pydefect 0.10.1 for the correction"}, "notes": ["Charges from +1 to −1 were calculated, in a supercell of 108 atoms whose images lie 12.1 Å apart. There, at one mean-value k-point, away from Γ, VASP relaxed twelve defect structures with PBEsol, and then, with r²SCAN, the best at each charge that the defect held. A relaxation stops, often at its first step in the second functional, once it is predicted to gain under 4 meV more in the first or 8 meV in the second, and that gain is counted. One that runs out of steps may have up to 50 meV left. The size correction (after Kumagai and Oba) uses a static permittivity of 5.9 to 8.2 by axis. Of two sites it is on the one that is lowest at a charge of +1, by 0.76 eV in PBEsol. Its other charges were started only there, and on another site its levels may differ.", "The remaining notes are on the crystal's structure and ground state.", "The gap of a halide in r²SCAN is typically 25 to 35% too narrow, by our tests."], "caution": "Some of these results are doubtful; see the notes after them.", "structure": {"cell": {"a": 4.05, "c": 21.085}, "sites": [["K", "2a", 0, 0, 0], ["K", "4e", 0, 0, 0.1844], ["Zn", "4e", 0, 0, 0.4035], ["F", "2b", 0, 0, 0.5], ["F", "4e", 0, 0, 0.3083], ["F", "8g", 0, 0.5, 0.0949]], "relaxed_in": "r²SCAN", "starting_structure": "a measured one from the Crystallography Open Database"}, "values": {"host_band_gap_eV": 6.63, "stable_charges": [1, -1], "transition_levels": [{"charges": "+1/-1", "above_valence_band_eV": 4.6, "below_conduction_band_eV": 2.03}], "formation_energy_with_fermi_level_at_valence_band_top_eV": {"+1": -2.3, "0": 2.54, "-1": 6.9}, "formation_energy_with_fermi_level_in_mid_gap_eV": 1.01, "growth_for_these_energies": {"favours_the_defect": "most", "chemical_potentials_from_elements_at_0_K_eV": {"Zn": 0.0, "K": -1.83}, "in_equilibrium_with": ["elemental Zn", "solid K₄Zn₃F₁₀ from Alexandria"]}, "opposite_growth": {"chemical_potentials_from_elements_at_0_K_eV": {"Zn": -6.09, "K": -4.84}, "in_equilibrium_with": ["F₂ gas at 1000 K and 1 bar", "solid K₂ZnF₄ from the Materials Project"], "adds_to_formation_energy_eV": 3.08}, "capture_of_a_carrier": {"charge_before": -1, "captures": "hole", "zero_phonon_line_eV": 4.35, "relaxation_energy_eV": 1.79, "mean_phonon_energy_meV": 30, "huang_rhys_factor": 59.7, "classical_barrier_to_nonradiative_capture_eV": 0.92, "emission_peak_if_radiative_eV": 2.56, "emission_width_at_300_K_eV": 0.76}}, "ground_state": {"method": "r²SCAN", "program": "our DFT code", "energy_above_hull_meV_per_atom": 0, "magnetic_order": "none"}, "notes_on_the_results": {"notes": ["Aligned by the mean electrostatic potential, HSE06's valence-band top lies 1.32 eV below r²SCAN's, and its conduction-band bottom 0.42 eV above r²SCAN's, whose gap is 4.89 eV with the supercell's settings. Unless it is said below, a deep level stays put while those edges move, so its depth changes by that edge's shift.", "The level (+1/−1) takes more than one electron at once (negative U), and there the charge 0 lies 0.24 eV higher.", "At a charge of +1, it has 5 F at 2.03 to 2.07 Å, where K had 9 F at 2.61 to 2.87 Å (of which 4 F are now 3.22 Å away), and lies 0.4 Å off the site, and 4 F atoms have moved 0.8 Å towards the defect's site. At a charge of −1, it has 9 F at 2.57 to 3.11 Å, where K had 9 F at 2.61 to 2.87 Å.", "At a charge of −1 the defect can capture a hole from the valence-band top, which frees 4.35 eV. The atoms then move, by 6.4 amu^½ Å in mass-weighted distance, and give 1.79 eV to phonons, so the emission peaks at 2.56 eV. Of that relaxation, 0.56 eV is the correction for the cell's size, mostly for the ions' polarisation beyond it. The motion and its forces are only those within the cell. By the forces that set off that motion, the phonons' mean energy is 30 meV, and so the Huang–Rhys factor is 60. That makes the band 0.55 eV wide at half its height in the cold, and 0.76 eV at 300 K. The two states' parabolas cross 0.92 eV up, which is the classical barrier to capture without light. Any error in HSE06's gap passes into these energies. This capture is at the level (0/−1), 4.35 eV above the valence-band top and 2.27 eV below the conduction-band bottom. That isn't among the levels above, since the state at a charge of 0 misses being stable by 0.24 eV where it comes nearest. In that state, with one unpaired electron and 64% of the atoms' spin on one Zn, it has 4 F at 2.15 to 2.83 Å, where K had 9 F at 2.61 to 2.87 Å (of which 5 F are now 3.13 to 3.44 Å away), and lies 0.6 Å off the site. Stiff modes rule the phonons' mean energy, so the Huang–Rhys factor is a lower bound. The hole is taken from its band's edge, though by this method it first traps itself in this crystal, by 0.93 eV, which would lower the zero-phonon line by as much. In our tests in GaN, this method's emission peaks were 0.15 to 0.9 eV too low.", "F₂ is taken as no richer than at 1000 K and 1 bar, and all else is at 0 K. With the Fermi level less than 2.30 eV above the valence-band top its energy is below zero, so it would form until it had pushed the Fermi level back.", "Only the nearest neighbours are listed, so longer bonds may be left out. HSE06 often makes so wide a gap too narrow, by a few tenths of an eV or, in the widest, by over 2 eV, so levels may lie further from one edge or both than is given, and one just inside the true gap may be missed. The edges' error also passes into the formation energies of charged states, and of those with a shallow or localised carrier."], "on_the_method": {"known_error": "This sort of defect wasn't checked systematically, but donors' levels deeper than 0.1 eV were 0.4 eV from measured ones on average, and anion vacancies' 0.6 eV; formation energies were 0.5 eV off for Schottky and Frenkel pairs, nearly all in halides, and a like calculation of neutral oxygen vacancies was 0.8 eV off."}}, "run_times": {"this_property": ["Our DFT code, r²SCAN single point (12 atoms, 64 k-points): 5 s on 4 vCPUs (Intel Xeon 6975P-C).", "Our DFT code, HSE06 single point with band energies (12 atoms, 49 k-points, bands at 2 k-points): 28 s on 16 vCPUs (AMD EPYC).", "Our DFT code, r²SCAN single point with band energies (12 atoms, 147 k-points, bands at 4 k-points): 5 s on 4 vCPUs (Intel Xeon 6975P-C).", "Our DFT code, r²SCAN DFPT Γ-point phonons, permittivity and Born charges with their ground state (12 atoms, 64 k-points, further k-points of its own for the field's response): 53 s on 4 vCPUs (Intel Xeon 6975P-C).", "pydefect, finite-size charge corrections, 12 runs: 2 to 4 s each on 4 vCPUs, summing to 36 s.", "Its runs, timed or not, include those on the perfect crystal, and any on an element, but not those behind its hull of competing phases."]}}